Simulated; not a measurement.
{"formula": "Ag7Al3", "space_group": "Pm", "property": "relaxed structure and formation energy", "method": {"name": "r²SCAN", "program": "dft", "known_error": "On alloys and other crystals with few anions or none in our tests, it missed measured formation enthalpies by 0.05 eV per atom and volumes by 1.5% on average. Its competing phases and elements may have used any of our builds. Put on one zero, their energies agreed within 0.13 meV per atom in nine of ten, but about one magnetic run in fifty ended in another state."}, "notes": ["The hull is built from a list of measured and predicted phases of these elements, in the same method. Most of those were relaxed by a learned potential and then loosely by DFT, which in a few left the potential's cell as it was.", "In our tests the cohesive energies of 22 transition metals missed by 0.4 eV per atom on average, and a compound carries its elements' errors in proportion.", "The states at the Fermi level are averaged over about 0.1 eV.", "A label such as Ag1 counts that element's sites, in the structure's order.", "The crystal's structure is within 0.1 Å of space group Amm2.", "The formation energy is relative to fcc Ag and fcc Al."], "values": {"formation_energy_eV_per_atom": -0.021, "energy_above_hull_meV_per_atom": 39, "cohesive_energy_eV_per_atom": 3.11, "band_gap_eV": 0.0, "states_at_fermi_level_per_eV_per_atom": 0.25, "unenhanced_sommerfeld_coefficient_mJ_per_K2_per_mol_of_atoms": 0.59, "density_g_per_cm3": 8.35, "volume_Å3_per_atom": 16.63, "magnetic_order": "none", "dimensions_of_bonding": 3, "is_polar": true, "nearest_neighbours_Å": {"Ag–Al": 2.79, "Ag–Ag": 2.8}, "neighbours": {"Ag1, Ag3, Ag6 and Ag7": "2 Al at 2.80 to 2.81 Å and 10 Ag at 2.85 to 2.96 Å [cuboctahedron]", "Ag2": "4 Ag (2 at 2.80 and 2 at 2.82 Å) and 8 Al (4 at 2.85, 1 at 2.89 and 3 at 2.91 Å) [cuboctahedron]", "Ag4 and Ag5": "6 Ag at 2.80 to 2.92 Å and 6 Al at 2.79 to 2.85 Å [cuboctahedron]", "Al1 and Al2": "10 Ag at 2.80 to 2.91 Å and 2 Al at 2.90 to 2.91 Å [cuboctahedron]", "Al3": "8 Ag at 2.79 to 2.85 Å and 4 Al (2 at 2.90 and 2 at 2.91 Å) [cuboctahedron]"}, "lowest_mixture_of_other_formulas": [{"formula": "Ag3Al", "space_group": "R3", "share_of_atoms": 0.8, "formation_energy_eV_per_atom": -0.064, "structure_is_from": "the Materials Project"}, {"formula": "AgAl", "space_group": "Pmmn", "share_of_atoms": 0.2, "formation_energy_eV_per_atom": -0.043, "structure_is_from": "Alexandria"}], "energy_above_that_mixture_meV_per_atom": 39}, "structure": {"cell": {"a": 4.015, "b": 4.047, "c": 10.428, "beta": 100.92}, "sites": [["Ag", "1a", 0, 0, 0], ["Ag", "1a", 0.1954, 0, 0.3935], ["Ag", "1a", 0.3947, 0, 0.7895], ["Ag", "1a", 0.6009, 0, 0.2025], ["Ag", "1b", 0.2931, 0.5, 0.5852], ["Ag", "1b", 0.4984, 0.5, 0.9968], ["Ag", "1b", 0.8943, 0.5, 0.7884], ["Al", "1a", 0.799, 0, 0.5979], ["Al", "1b", 0.0945, 0.5, 0.1888], ["Al", "1b", 0.6963, 0.5, 0.3943]], "relaxed_in": "r²SCAN", "before_relaxation": {"source": "a calculated one from the Alexandria database", "space_group": "Pm", "cell": {"a": 4.191, "b": 3.9, "c": 10.715, "beta": 100.06}, "sites": [["Ag", "1a", 0, 0, 0], ["Ag", "1a", 0.1728, 0, 0.3879], ["Ag", "1a", 0.4051, 0, 0.7886], ["Ag", "1a", 0.5898, 0, 0.2024], ["Ag", "1b", 0.3188, 0.5, 0.5832], ["Ag", "1b", 0.4995, 0.5, 0.9959], ["Ag", "1b", 0.9058, 0.5, 0.7872], ["Al", "1a", 0.8211, 0, 0.6005], ["Al", "1b", 0.0865, 0.5, 0.1866], ["Al", "1b", 0.6887, 0.5, 0.3927]]}}, "notes_on_the_results": {"notes": ["DFT reaches this structure both by itself and after a learned potential has taken the relaxation's first steps. No distortion of lower symmetry was looked for, except any that an order of spins or orbitals brings, so the crystal may be unstable against one.", "Another structure of this formula, one from Alexandria in space group C2/m, lies 11 meV per atom below the crystal. That structure has a formation energy of −0.031 eV per atom and 16.5 Å³ per atom, and is listed with 10 atoms in its primitive cell. On its own mesh of k-points, that structure's gap is zero in r²SCAN.", "No lower state came from starting with parallel spins."]}, "run_times": {"relaxation_and_ground_state": ["The learned potential PET-MAD, first guess at the structure, which DFT may not use (10 atoms): 11 s on 4 vCPUs (Intel Xeon).", "r²SCAN single point, 3 runs (10 atoms): from 12 s (210 k-points, light settings) to 20 s (60 k-points, spin-polarised) on 4 vCPUs (AMD EPYC), summing to 51 s.", "r²SCAN single point, 2 runs (10 atoms, 210 k-points, spin-polarised, light settings): 11 to 12 s each on 16 vCPUs (AMD EPYC).", "r²SCAN relaxation, 3 runs (10 atoms): from 20 s (240 k-points, 6 steps) to 25 s (528 k-points, 6 steps) on 16 vCPUs, summing to 65 s.", "r²SCAN relaxation (10 atoms, 80 k-points, 6 steps): 20 s on 4 vCPUs (AMD EPYC).", "r²SCAN single point with band energies (10 atoms, 288 k-points, bands at 399 k-points): 25 s on 16 vCPUs (AMD EPYC).", "Together these used 36 vCPU-minutes."]}}